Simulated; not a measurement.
{"formula": "Cu2ZnO3", "space_group": "Pmmn", "property": "magnetic ground state among collinear orders", "method": {"name": "r²SCAN", "program": "dft", "known_error": "On insulators without a U in our tests, it told rightly whether a magnet has a net moment or is an antiferromagnet in 124 of 135, missed measured ordered moments by 0.4 μB on average, and gave an order to 9 of 22 that really have none. Its competing phases and elements may have used one too. Put on one zero, their energies agreed within 0.13 meV per atom in nine of ten, but about one magnetic run in fifty ended in another state."}, "notes": ["The moments are spins alone, and a site's is that within a sphere whose radius is about 0.4 of its atom's shortest bond.", "A label such as O1 counts that element's sites, in the structure's order."], "caution": "Some of these results are doubtful; see the notes after them.", "structure": {"origin_choice": 2, "cell": {"a": 3.912, "b": 9.52, "c": 3.298}, "sites": [["Cu", "4e", 0.25, 0.5858, 0.1786], ["Zn", "2a", 0.25, 0.25, 0.3239], ["O", "2b", 0.25, 0.75, 0.5166], ["O", "4e", 0.25, 0.0916, 0.8876]], "relaxed_in": "r²SCAN", "starting_structure": "a calculated one from the Open Quantum Materials Database"}, "values": {"magnetic_order": "antiferromagnetic", "kind_of_order_is_decided_in_this_method": true, "net_moment_μB_per_formula_unit": 0.0, "site_moments_μB": {"Cu": [0.57, -0.57], "O1": [0.14, -0.14], "O2": [0.06, -0.06]}, "list_of_orders": [{"order": "the ground state's order (spins opposed in half of the Cu–Cu pairs at 2.81 Å, none at 3.13 Å, none at 3.30 Å, half at 3.31 Å, all at 3.91 Å and all at 6.39 Å)", "energy_meV_per_magnetic_atom": -127}, {"order": "spins opposed in half of the Cu–Cu pairs at 2.81 Å, none at 3.13 Å, none at 3.30 Å, half at 3.31 Å, all at 3.91 Å and none at 6.39 Å", "energy_meV_per_magnetic_atom": -126}, {"order": "spins opposed in half of the Cu–Cu pairs at 2.81 Å, none at 3.13 Å, all at 3.30 Å, half at 3.31 Å, all at 3.91 Å and none at 6.39 Å", "energy_meV_per_magnetic_atom": -121}, {"order": "parallel spins", "energy_meV_per_magnetic_atom": 0}]}, "ground_state": {"method": "r²SCAN", "program": "dft", "energy_above_hull_meV_per_atom": 65}, "notes_on_the_results": {"notes": ["By their coarse meshes of k-points, the list's energies can be several meV off.", "Spins are opposed in half of the Cu–Cu pairs at 2.81 Å and in none at 3.13 Å. The spins form (110) layers 1.2 to 2.4 Å apart, two up and two down. The pairs that O bridges at over 140° are Cu–O–Cu at 3.91 Å (167°), all opposed.", "This is the lowest state found from 27 collinear starts. The list's distances and energies, per Cu, are from rougher runs with fewer k-points, on one structure close to the final one. With the two compared states relaxed and with the full k-points, this state lies 96 meV per Cu below parallel spins. The list leaves out further states, from +3.5 up. In the list, the state at 0 is a metal.", "Without a U, the gap in r²SCAN of a compound with moments on an open d shell can be several times too narrow."]}}